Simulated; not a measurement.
{"series": "MoO2Br*, on the clean faces of conductors", "what_changes": "the face", "about": "These values are gathered from the members' own records, and the series may have further members that aren't given here. A pair of members is compared in the methods that have both. The methods disagree on it if two put it in opposite orders, each by more than any stated margin, and it's otherwise too close to tell if one is within that margin. Signs are counted likewise. A percentage is null where the mean size is within the margin. Agreement between methods doesn't show that they're right.", "quantities": [{"quantity": "the energy of MoO2Br(g) → MoO2Br*, in eV", "methods_and_checks": ["Plane-wave PAW DFT. rev-vdW-DF2 made the structures and vibrations, from starts that learned potentials proposed, and r²SCAN+rVV10, optB88-vdW and RPBE are single points on those structures. optB88-vdW is close kin to rev-vdW-DF2, so their agreement shows little, and RPBE has no dispersion, so it binds large fragments too weakly. A star marks what is adsorbed. Each fragment is alone in its cell on a clean face, where a film that grows is crowded and rough. Energies are electronic, with no zero-point energy unless they say so. Against 9 binding energies of H, O and small molecules on Ru, Rh and Ir, derived from measurements, the mean absolute error was 0.33 eV (29% of the mean size) in rev-vdW-DF2, 0.49 (43%) in r²SCAN+rVV10, 0.33 (29%) in optB88-vdW and 0.29 (25%) in RPBE. In rev-vdW-DF2, all of them were too strong. RPBE's error is mostly that of NH₃ and two alkanes, which it binds too weakly or not at all. In rev-vdW-DF2, 7 differences between them of over 0.2 eV (0.61 on average) were 25% off, and 100% had the right sign. So rev-vdW-DF2 missed our pass mark (0.2 eV and 25%, with differences under 50% off and 85% right in sign). Trends between faces are barely tested. No measured case had a halogen, a precursor or a large ligand, or was on Mo or a compound. In all 26 whole reactions that were checked against tabulated enthalpies (of metal halides, carbonyls and RuO₄), all four methods put the way from the gaseous precursor to the film too far uphill, by a mean 1.6 to 1.9 eV a molecule (47% to 57% of the mean size). Their spread doesn't show this error, and how it's shared among the steps is unknown."], "members": [{"member": "Mo(110)", "note": "In DFT 2 of its 5 starts didn't stay whole, and the lowest of those became MoO* + Br* + O*, so this minimum may be a high and short-lived one, whose energy is no guide to how strongly the face binds it.", "rev-vdW-DF2": -5.62, "r²SCAN+rVV10": -6.07, "optB88-vdW": -5.59, "RPBE": -3.86}, {"member": "Mo(111)", "rev-vdW-DF2": -7.01, "r²SCAN+rVV10": -7.53, "optB88-vdW": -6.91, "RPBE": -5.38}, {"member": "Mo(321)", "note": "In DFT 1 of its 4 starts didn't stay whole, and the lowest of those became MoO2* + Br*, so this minimum may be a high and short-lived one, whose energy is no guide to how strongly the face binds it.", "rev-vdW-DF2": -6.86, "r²SCAN+rVV10": -7.29, "optB88-vdW": -6.76, "RPBE": -5.0}, {"member": "Mo₃Si(110)", "rev-vdW-DF2": -4.42, "r²SCAN+rVV10": -4.59, "optB88-vdW": -4.36, "RPBE": -2.86}, {"member": "hexagonal MoSi₂(10-11)", "rev-vdW-DF2": -4.82, "r²SCAN+rVV10": -5.17, "optB88-vdW": -4.83, "RPBE": -3.26}, {"member": "tetragonal MoSi₂(110)", "rev-vdW-DF2": -4.64, "r²SCAN+rVV10": -4.73, "optB88-vdW": -4.61, "RPBE": -3.11}, {"member": "tetragonal MoSi₂(112)", "note": "It moves distant atoms of the slab by up to 0.41 Å, so its energy may include a change of the face itself.", "rev-vdW-DF2": -4.9, "r²SCAN+rVV10": -5.29, "optB88-vdW": -4.85, "RPBE": -3.61}, {"member": "β-Mo₂N(001)", "rev-vdW-DF2": -5.47, "r²SCAN+rVV10": -5.84, "optB88-vdW": -5.46, "RPBE": -3.89}], "agreement": {"margin": 0.05, "all methods but RPBE": {"on_each_member's_sign": {"agree": 8, "disagree": 0}, "on_each_pair's_order": {"agree": 27, "disagree": 0, "too_close_to_tell": 1}}, "all methods": {"on_each_member's_sign": {"agree": 8, "disagree": 0}, "on_each_pair's_order": {"agree": 26, "disagree": 0, "too_close_to_tell": 2}}, "r²SCAN+rVV10 against rev-vdW-DF2": {"on_each_member's_sign": {"agree": 8, "disagree": 0}, "on_each_pair's_order": {"agree": 28, "disagree": 0}, "mean_difference": -0.346, "mean_absolute_difference_as_percent_of_the_mean_size": 6.3, "mean_absolute_difference_in_changes_between_members_as_percent_of_their_mean_size": 14.5}, "optB88-vdW against rev-vdW-DF2": {"on_each_member's_sign": {"agree": 8, "disagree": 0}, "on_each_pair's_order": {"agree": 27, "disagree": 0, "too_close_to_tell": 1}, "mean_difference": 0.0463, "mean_absolute_difference_as_percent_of_the_mean_size": 0.9, "mean_absolute_difference_in_changes_between_members_as_percent_of_their_mean_size": 4.1}, "RPBE against rev-vdW-DF2": {"on_each_member's_sign": {"agree": 8, "disagree": 0}, "on_each_pair's_order": {"agree": 27, "disagree": 0, "too_close_to_tell": 1}, "mean_difference": 1.6, "mean_absolute_difference_as_percent_of_the_mean_size": 29.2, "mean_absolute_difference_in_changes_between_members_as_percent_of_their_mean_size": 16.7}}}]}